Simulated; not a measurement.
{"formula": "BaCaZnP2", "space_group": "Cmc2_1", "property": "point defect", "of": {"defect": "Fe on Zn's site"}, "method": {"name": "HSE06 supercell at one k-point, with the atoms held where r²SCAN+rVV10 left them after a search in PBEsol, and corrected for its size", "program": "VASP 6.6.1, with our DFT code for the band gap and the permittivities, and pydefect 0.10.1 for the correction", "known_error": "Twelve levels of V to Ni in five semiconductors, none an oxide or halide, lay 0.2 eV too near the valence band on average and up to 0.75."}, "notes": ["Charges from +4 to −2 were calculated, in a supercell of 50 atoms whose images lie 10.9 Å apart. There, at one mean-value k-point, away from Γ, VASP relaxed 34 defect structures with PBEsol, and then, with r²SCAN+rVV10, the best at each charge that the defect held. A relaxation stops, often at its first step in the second functional, once it is predicted to gain under 4 meV more in the first or 8 meV in the second, and that gain is counted. One that runs out of steps may have up to 50 meV left. The size correction (after Kumagai and Oba) uses a static permittivity of 15.6 to 18.4 by axis.", "VASP then ran HSE06 on four of the defect's structures and on the perfect cell, with the atoms held. Those are the states that were stable in r²SCAN or might become so, with any other spin that lay lowest in PBEsol but that neither of the two could hold, and the hybrid hasn't tested any other charge. The valence-band top is the perfect cell's highest level, moved by r²SCAN's step from its k-point to the true top, and the gap of 1.2 eV is HSE06's by our DFT code.", "Where Fe has a partly filled d or f shell, its levels are less sure, since its structures and spins come from semilocal functionals, and a hybrid too can misplace such a shell.", "An electron that might trap itself beside it wasn't sought. Only the nearest neighbours are listed, so longer bonds may be left out."], "caution": "The crystal's structure or ground state is in some doubt; see the notes after the results.", "structure": {"cell": {"a": 4.205, "b": 16.826, "c": 6.932}, "sites": [["Ba", "4a", 0, 0.2021, 0], ["Ca", "4a", 0, 0.0251, 0.2988], ["Zn", "4a", 0, 0.4114, 0.1404], ["P", "4a", 0, 0.1563, 0.5543], ["P", "4a", 0, 0.446, 0.5078]], "relaxed_in": "r²SCAN+rVV10", "starting_structure": "a calculated one from the Open Quantum Materials Database"}, "values": {"host_band_gap_eV": 1.19, "stable_charges": [1, 0], "transition_levels": [{"charges": "+1/0", "above_valence_band_eV": 0.17, "below_conduction_band_eV": 1.02}]}, "ground_state": {"method": "r²SCAN+rVV10", "program": "our DFT code", "energy_above_hull_meV_per_atom": 0, "magnetic_order": "none"}, "notes_on_the_results": {"notes": ["As the Fermi level rises through the gap, the defect's charge goes from +1 to 0. (+1/0) lies 0.17 eV above the valence-band top and 1.02 eV below the conduction-band bottom. No negative state was found to be stable in the gap (though the crossing (0/−1) lies only 0.13 eV inside the conduction band).", "Counting from the valence-band top, the study from r²SCAN+rVV10's energies, in the same gap, has (+1/0) at 0.51 eV; (0/−1) at 1.12 eV.", "At a charge of 0, with four unpaired electrons and 96% of the atoms' spin on one Fe, it has 4 P at 2.42 to 2.54 Å, where Zn had 4 P at 2.46 to 2.61 Å. At a charge of +1, with five unpaired electrons and 87% of the atoms' spin on one Fe, it has 4 P at 2.40 to 2.43 Å, where Zn had 4 P at 2.46 to 2.61 Å.", "The remaining notes are on the crystal's structure and ground state.", "At its size, the gap in r²SCAN+rVV10 is typically 20 to 40% too narrow, by our tests, and can be under half the real one."]}, "run_times": {"this_property": ["Our DFT code, r²SCAN single point, 2 runs (10 atoms): 11 s (48 k-points) and 21 s (162 k-points) on 4 vCPUs (AMD EPYC).", "Our DFT code, r²SCAN single point with band energies (10 atoms, 135 k-points, bands at 99 k-points): 15 s on 16 vCPUs (AMD EPYC).", "Our DFT code, r²SCAN single point with band energies (10 atoms, 135 k-points, bands at 8 k-points): 18 s on 4 vCPUs (AMD EPYC).", "Our DFT code, HSE06 single point (10 atoms, 80 k-points): 99 s on 16 vCPUs (AMD EPYC).", "Our DFT code, r²SCAN single point with band energies (10 atoms, 135 k-points, bands at 4 k-points): 17 s on 4 vCPUs (AMD EPYC).", "Our DFT code, r²SCAN DFPT Γ-point phonons, permittivity and Born charges with their ground state (10 atoms, 135 k-points, further k-points of its own for the field's response): 72 s on 16 vCPUs (AMD EPYC).", "pydefect, finite-size charge corrections, 40 runs: 1 to 3 s each on 4 vCPUs, summing to 74 s.", "Its runs, timed or not, include those on the perfect crystal, and the semilocal search for the defect's structures."]}}